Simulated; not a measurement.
{"formula": "CsK2IBr4", "space_group": "C2/c", "property": "electric field gradients and quadrupole couplings", "method": {"name": "r²SCAN+rVV10", "program": "dft", "known_error": "In our tests on 74 crystals, 83 quadrupole couplings of various elements lay typically 10% from the measured ones, and within 25% four times in five, though small ones can be far off."}, "notes": ["The gradients are for atoms at rest. Vzz is the tensor's principal value of largest size. A coupling is the size of eQVzz/h, for the isotope's tabulated quadrupole moment Q (Stone, IAEA, INDC(NDS)-0833, 2021). A site's number counts its element's sites in the structure's order.", "Spin–orbit coupling is left out, which can move the gradients at and beside I. In our tests it moved some heavy elements' by next to nothing, and Bi's in Bi₂Se₃ by over half.", "The remaining notes are on the crystal's structure and ground state.", "The gap of a halide in r²SCAN+rVV10 is typically 25 to 35% too narrow, by our tests."], "structure": {"cell": {"a": 12.927, "b": 14.507, "c": 9.153, "beta": 129.82}, "sites": [["Cs", "4a", 0, 0, 0], ["K", "4b", 0, 0.5, 0], ["K", "4c", 0.25, 0.25, 0], ["I", "4d", 0.25, 0.25, 0.5], ["Br", "8f", 0.0603, 0.2618, 0.5451], ["Br", "8f", 0.2299, 0.4633, 0.9831]], "relaxed_in": "r²SCAN+rVV10", "starting_structure": "a calculated one from the Alexandria database"}, "values": {"sites": {"Cs": {"Vzz_1e21_V_per_m2": -9.09, "asymmetry": 0.59, "isotope": "133Cs", "quadrupole_coupling_size_MHz": 0.754, "highest_NQR_line_MHz": 0.156}, "K1": {"Vzz_1e21_V_per_m2": -2.3, "asymmetry": 0.7, "isotope": "39K", "quadrupole_coupling_size_MHz": 3.36, "highest_NQR_line_MHz": 1.81}, "K2": {"Vzz_1e21_V_per_m2": 3.68, "asymmetry": 0.71, "isotope": "39K", "quadrupole_coupling_size_MHz": 5.37, "highest_NQR_line_MHz": 2.9}, "I": {"Vzz_1e21_V_per_m2": 177, "asymmetry": 0.02, "isotope": "127I", "quadrupole_coupling_size_MHz": 2943, "highest_NQR_line_MHz": 883}, "Br1": {"Vzz_1e21_V_per_m2": 45.8, "asymmetry": 0.11, "Vzz_axis": "towards a neighbouring I", "isotope": "79Br", "quadrupole_coupling_size_MHz": 342, "highest_NQR_line_MHz": 171}, "Br2": {"Vzz_1e21_V_per_m2": 2.74, "asymmetry": 0.49, "Vzz_axis": "at 73° to its shortest bond (to K)", "isotope": "79Br", "quadrupole_coupling_size_MHz": 20.5, "highest_NQR_line_MHz": 10.6}}}, "ground_state": {"method": "r²SCAN+rVV10", "program": "dft", "energy_above_hull_meV_per_atom": 109, "magnetic_order": "none"}, "notes_on_the_results": {"notes": ["By Löwdin's projections, Br1's p orbital along the axis of Vzz holds 1.54 electrons, and the two across it 1.94 each on average; Br2's p orbital along the axis of Vzz holds 1.88 electrons, and the two across it 1.90 each on average. These counts move charge from anions to cations, so they compare only between sites with like neighbours, and to about 0.03 electron. In our tests such counts followed large changes of a gradient, but not always those of about 10%."]}, "run_times": {"this_property": ["r²SCAN+rVV10 single point with electric field gradients (16 atoms, 60 k-points): 22 s on 16 vCPUs (Intel Xeon).", "r²SCAN+rVV10 single point (16 atoms, 60 k-points): 13 s on 16 vCPUs (Intel Xeon).", "Together these used 9.3 vCPU-minutes."]}}